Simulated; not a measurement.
{"formula": "Cs3KMg2F9", "space_group": "P-3m1", "property": "relaxed structure and formation energy", "method": {"name": "r²SCAN", "program": "dft", "known_error": "On oxides and halides in our tests, it missed measured formation enthalpies by 0.07 eV per atom and volumes by 1% on average. Its competing phases and elements may have used any of our builds. Put on one zero, their energies agreed within 0.13 meV per atom in nine of ten, but about one magnetic run in fifty ended in another state."}, "notes": ["A learned potential took the relaxation's first steps, and DFT finished it. No distortion of lower symmetry was looked for, except any that an order of spins or orbitals brings, so the crystal may be unstable against one.", "The hull is built from a list of measured and predicted phases of these elements, in the same method. Most of those were relaxed by a learned potential and then loosely by DFT, which in a few left the potential's cell as it was.", "The states at the Fermi level are averaged over about 0.1 eV.", "A label such as Cs1 counts that element's sites, in the structure's order.", "The formation energy is relative to bcc Cs, bcc K, hcp Mg and F₂ molecules.", "Our list of phases has no other structure of this formula, so none was compared.", "r²SCAN can give a metal moments that are too large, or that the real one lacks, and can choose the wrong order."], "caution": "Some of these results are doubtful; see the notes after them.", "values": {"formation_energy_eV_per_atom": -3.111, "energy_above_hull_meV_per_atom": 51, "cohesive_energy_eV_per_atom": 4.06, "band_gap_eV": 0.0, "states_at_fermi_level_per_eV_per_atom": 0.79, "unenhanced_sommerfeld_coefficient_mJ_per_K2_per_mol_of_atoms": 1.87, "density_g_per_cm3": 4.29, "volume_Å3_per_atom": 16.95, "magnetic_order": "ferromagnetic", "kind_of_order_is_decided_in_this_method": false, "net_moment_μB_per_formula_unit": 1.0, "dimensions_of_bonding": 3, "is_polar": false, "nearest_neighbours_Å": {"Mg–F": 1.98, "K–F": 2.56, "Cs–F": 3.02}, "neighbours": {"Cs1": "12 F (6 at 3.02 and 6 at 3.07 Å) [CsF₁₂ cuboctahedron]", "Cs2": "12 F (6 at 3.10, 3 at 3.19 and 3 at 3.24 Å) [distorted CsF₁₂ cuboctahedron]", "K": "6 F at 2.56 Å [KF₆ octahedron, angles 85 to 95°]", "Mg": "6 F (3 at 1.98 and 3 at 2.07 Å) [MgF₆ octahedron, angles 86 to 96°]", "F1": "2 Mg at 2.07 Å (180° apart) and 4 Cs (2 at 3.07 and 2 at 3.19 Å)", "F2": "1 Mg at 1.98 Å, 1 K at 2.56 Å and 4 Cs (1 at 3.02, 2 at 3.10 and 1 at 3.24 Å)"}, "shortest_distances_of_other_pairs_Å": {"Cs–Mg": 3.7, "Cs–K": 3.76}, "lowest_mixture_of_other_formulas": [{"formula": "Cs7Mg4F15", "space_group": "P2_1/c", "share_of_atoms": 0.433, "formation_energy_eV_per_atom": -3.38, "structure_is_by_analogy": true}, {"formula": "KMgF3", "space_group": "Pm-3m", "share_of_atoms": 0.333, "formation_energy_eV_per_atom": -3.577, "structure_is_from": "the Materials Project"}, {"formula": "CsF2", "space_group": "I4/mmm", "share_of_atoms": 0.2, "formation_energy_eV_per_atom": -2.049, "structure_is_from": "Alexandria"}, {"formula": "CsF", "space_group": "Fm-3m", "share_of_atoms": 0.033, "formation_energy_eV_per_atom": -2.856, "structure_is_from": "the Materials Project"}], "energy_above_that_mixture_meV_per_atom": 51}, "structure": {"cell": {"a": 6.146, "c": 7.771}, "sites": [["Cs", "1a", 0, 0, 0], ["Cs", "2d", "1/3", "2/3", 0.3412], ["K", "1b", 0, 0, 0.5], ["Mg", "2d", "1/3", "2/3", 0.8634], ["F", "3e", 0.5, 0, 0], ["F", "6i", 0.1865, 0.8135, 0.707]], "relaxed_in": "r²SCAN", "before_relaxation": {"source": "a calculated one from the Alexandria database", "space_group": "P-3m1", "cell": {"a": 6.259, "c": 7.908}, "sites": [["Cs", "1a", 0, 0, 0], ["Cs", "2d", "1/3", "2/3", 0.3385], ["K", "1b", 0, 0, 0.5], ["Mg", "2d", "1/3", "2/3", 0.8608], ["F", "3e", 0.5, 0, 0], ["F", "6i", 0.1866, 0.8134, 0.7063]]}}, "notes_on_the_results": {"notes": ["Through its 6 F, Mg shares corners with 3 Mg (Mg–F–Mg 180°). That count leaves out Cs and K.", "The magnetic order is undecided, since a rougher run with opposed spins, which are slight within the atomic spheres, ended near or below parallel spins and wasn't followed up.", "Its Fermi level lies about 0.1 eV below a gap of about 7.9 eV, with 1 hole between them for every 15 atoms. The crystal's carriers and moments are those of holes in its anions' p bands. A functional without exact exchange spreads such holes too far, and so can a hybrid on the same symmetric structure. A real crystal would probably trap them, on single anions or in bonds between two, and not be a magnetic metal."]}, "run_times": {"relaxation_and_ground_state": ["The learned potential PET-MAD, first guess at the structure, which DFT may not use (15 atoms): 13 s on 4 vCPUs (Intel Xeon).", "r²SCAN single point, 6 runs (15 atoms): from 4 s (100 k-points, light settings) to 24 s (144 k-points, spin-polarised, light settings) on 4 vCPUs, summing to 69 s.", "r²SCAN single point, 7 runs: from 5 s (15 atoms, 448 k-points) to 31 s (15 atoms, 100 k-points, spin-polarised, light settings) on 16 vCPUs, summing to 1.9 min.", "r²SCAN relaxation, 2 runs (15 atoms, 144 k-points): 7 s (4 steps) and 17 s (spin-polarised, 6 steps) on 16 vCPUs (Intel Xeon).", "r²SCAN single point with band energies, 2 runs (15 atoms, 448 k-points, spin-polarised): 17 s (bands at 30 k-points) and 30 s (bands at 117 k-points) on 16 vCPUs (Intel Xeon).", "Together these used 55 vCPU-minutes."]}}